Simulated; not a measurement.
{"series": "dissociative adsorption, as the top layers change (reaction: AsH₃(g) → AsH₂* + H*; crystal: Si; face: (001)-2×1; cover of the other sites: none; site: the two atoms of one dimer)", "what_changes": "the top layers", "about": "These values are gathered from the members' own records, and the series may have further members that aren't given here. A pair of members is compared in the methods that have both. The methods disagree on it if two put it in opposite orders, each by more than any stated margin, and it's otherwise too close to tell if one is within that margin. Signs are counted likewise. A percentage is null where the mean size is within the margin. Agreement between methods doesn't show that they're right.", "quantities": [{"quantity": "the barrier from the lowest earlier minimum on the surface to the saddle, in eV", "methods_and_checks": ["Plane-wave PAW DFT on slabs in the DFT code, with no zero-point terms. A learned potential proposed the structures, r²SCAN+rVV10 converged them, and any other method is a single point on those. This sort of step missed our check against measurements. Against 3 measured activation energies of hydrides' and HCl's sticking on Si(001) and Ge(001), with zero-point terms added and the lowest of our mechanisms for each, r²SCAN+rVV10 was off by 0.33 eV on average (98% of their mean size), and too low in each. On the same structures the error was 0.26 eV (77%) in HSE06-D3(BJ), 0.21 eV (62%) in rev-vdW-DF2, 0.19 eV (57%) in RPBE. An apparent activation energy of sticking is only a rough measure of the saddle's energy from the gas. RPBE has no dispersion term, so can put a state that dispersion binds, as it does a large adsorbed molecule, far too high. The methods' agreement is therefore also counted without it."], "members": [{"member": "the crystal's own, at the two atoms of one dimer (bare Si and bare Si)", "r²SCAN+rVV10": 0.58, "HSE06-D3(BJ)": 0.65, "rev-vdW-DF2": 0.56, "RPBE": 0.53}, {"member": "with its top layer of Ge, at the two atoms of one dimer (bare Ge and bare Ge)", "r²SCAN+rVV10": 0.74, "HSE06-D3(BJ)": 0.84, "rev-vdW-DF2": 0.74, "RPBE": 0.73}, {"member": "with its top three layers of Ge, at the two atoms of one dimer (bare Ge and bare Ge)", "r²SCAN+rVV10": 0.78, "HSE06-D3(BJ)": 0.9, "rev-vdW-DF2": 0.79, "RPBE": 0.78}, {"member": "with its top two layers of Ge, at the two atoms of one dimer (bare Ge and bare Ge)", "r²SCAN+rVV10": 0.79, "HSE06-D3(BJ)": 0.91, "rev-vdW-DF2": 0.81, "RPBE": 0.79}], "agreement": {"margin": 0.03, "all methods but RPBE": {"on_each_member's_sign": {"agree": 4, "disagree": 0}, "on_each_pair's_order": {"agree": 5, "disagree": 0, "too_close_to_tell": 1}}, "all methods": {"on_each_member's_sign": {"agree": 4, "disagree": 0}, "on_each_pair's_order": {"agree": 5, "disagree": 0, "too_close_to_tell": 1}}, "HSE06-D3(BJ) against r²SCAN+rVV10": {"on_each_member's_sign": {"agree": 4, "disagree": 0}, "on_each_pair's_order": {"agree": 5, "disagree": 0, "too_close_to_tell": 1}, "mean_difference": 0.103, "mean_absolute_difference_as_percent_of_the_mean_size": 14.2, "mean_absolute_difference_in_changes_between_members_as_percent_of_their_mean_size": 25.4}, "rev-vdW-DF2 against r²SCAN+rVV10": {"on_each_member's_sign": {"agree": 4, "disagree": 0}, "on_each_pair's_order": {"agree": 5, "disagree": 0, "too_close_to_tell": 1}, "mean_difference": 0.0025, "mean_absolute_difference_as_percent_of_the_mean_size": 1.7, "mean_absolute_difference_in_changes_between_members_as_percent_of_their_mean_size": 19.4}, "RPBE against r²SCAN+rVV10": {"on_each_member's_sign": {"agree": 4, "disagree": 0}, "on_each_pair's_order": {"agree": 5, "disagree": 0, "too_close_to_tell": 1}, "mean_difference": -0.015, "mean_absolute_difference_as_percent_of_the_mean_size": 2.1, "mean_absolute_difference_in_changes_between_members_as_percent_of_their_mean_size": 23.9}}}, {"quantity": "the largest rise on the whole way from the reactants to the products, any desorption included, in eV", "methods_and_checks": ["Plane-wave PAW DFT on slabs in the DFT code, with no zero-point terms. A learned potential proposed the structures, r²SCAN+rVV10 converged them, and any other method is a single point on those. This sort of step missed our check against measurements. Against 3 measured activation energies of hydrides' and HCl's sticking on Si(001) and Ge(001), with zero-point terms added and the lowest of our mechanisms for each, r²SCAN+rVV10 was off by 0.33 eV on average (98% of their mean size), and too low in each. On the same structures the error was 0.26 eV (77%) in HSE06-D3(BJ), 0.21 eV (62%) in rev-vdW-DF2, 0.19 eV (57%) in RPBE. An apparent activation energy of sticking is only a rough measure of the saddle's energy from the gas. RPBE has no dispersion term, so can put a state that dispersion binds, as it does a large adsorbed molecule, far too high. The methods' agreement is therefore also counted without it."], "members": [{"member": "the crystal's own, at the two atoms of one dimer (bare Si and bare Si)", "r²SCAN+rVV10": 0.58, "HSE06-D3(BJ)": 0.65, "rev-vdW-DF2": 0.56, "RPBE": 0.53}, {"member": "with its top layer of Ge, at the two atoms of one dimer (bare Ge and bare Ge)", "r²SCAN+rVV10": 0.74, "HSE06-D3(BJ)": 0.84, "rev-vdW-DF2": 0.74, "RPBE": 0.73}, {"member": "with its top three layers of Ge, at the two atoms of one dimer (bare Ge and bare Ge)", "r²SCAN+rVV10": 0.78, "HSE06-D3(BJ)": 0.9, "rev-vdW-DF2": 0.79, "RPBE": 0.78}, {"member": "with its top two layers of Ge, at the two atoms of one dimer (bare Ge and bare Ge)", "r²SCAN+rVV10": 0.79, "HSE06-D3(BJ)": 0.91, "rev-vdW-DF2": 0.81, "RPBE": 0.79}], "agreement": {"margin": 0.03, "all methods but RPBE": {"on_each_member's_sign": {"agree": 4, "disagree": 0}, "on_each_pair's_order": {"agree": 5, "disagree": 0, "too_close_to_tell": 1}}, "all methods": {"on_each_member's_sign": {"agree": 4, "disagree": 0}, "on_each_pair's_order": {"agree": 5, "disagree": 0, "too_close_to_tell": 1}}, "HSE06-D3(BJ) against r²SCAN+rVV10": {"on_each_member's_sign": {"agree": 4, "disagree": 0}, "on_each_pair's_order": {"agree": 5, "disagree": 0, "too_close_to_tell": 1}, "mean_difference": 0.103, "mean_absolute_difference_as_percent_of_the_mean_size": 14.2, "mean_absolute_difference_in_changes_between_members_as_percent_of_their_mean_size": 25.4}, "rev-vdW-DF2 against r²SCAN+rVV10": {"on_each_member's_sign": {"agree": 4, "disagree": 0}, "on_each_pair's_order": {"agree": 5, "disagree": 0, "too_close_to_tell": 1}, "mean_difference": 0.0025, "mean_absolute_difference_as_percent_of_the_mean_size": 1.7, "mean_absolute_difference_in_changes_between_members_as_percent_of_their_mean_size": 19.4}, "RPBE against r²SCAN+rVV10": {"on_each_member's_sign": {"agree": 4, "disagree": 0}, "on_each_pair's_order": {"agree": 5, "disagree": 0, "too_close_to_tell": 1}, "mean_difference": -0.015, "mean_absolute_difference_as_percent_of_the_mean_size": 2.1, "mean_absolute_difference_in_changes_between_members_as_percent_of_their_mean_size": 23.9}}}, {"quantity": "the saddle's energy from the gas, in eV", "methods_and_checks": ["Plane-wave PAW DFT on slabs in the DFT code, with no zero-point terms. A learned potential proposed the structures, r²SCAN+rVV10 converged them, and any other method is a single point on those. This sort of step missed our check against measurements. Against 3 measured activation energies of hydrides' and HCl's sticking on Si(001) and Ge(001), with zero-point terms added and the lowest of our mechanisms for each, r²SCAN+rVV10 was off by 0.33 eV on average (98% of their mean size), and too low in each. On the same structures the error was 0.26 eV (77%) in HSE06-D3(BJ), 0.21 eV (62%) in rev-vdW-DF2, 0.19 eV (57%) in RPBE. An apparent activation energy of sticking is only a rough measure of the saddle's energy from the gas. RPBE has no dispersion term, so can put a state that dispersion binds, as it does a large adsorbed molecule, far too high. The methods' agreement is therefore also counted without it."], "members": [{"member": "the crystal's own, at the two atoms of one dimer (bare Si and bare Si)", "r²SCAN+rVV10": -0.43, "HSE06-D3(BJ)": -0.55, "rev-vdW-DF2": -0.3, "RPBE": 0.1}, {"member": "with its top layer of Ge, at the two atoms of one dimer (bare Ge and bare Ge)", "r²SCAN+rVV10": -0.12, "HSE06-D3(BJ)": -0.18, "rev-vdW-DF2": 0.06, "RPBE": 0.5}, {"member": "with its top three layers of Ge, at the two atoms of one dimer (bare Ge and bare Ge)", "r²SCAN+rVV10": -0.06, "HSE06-D3(BJ)": -0.11, "rev-vdW-DF2": 0.17, "RPBE": 0.61}, {"member": "with its top two layers of Ge, at the two atoms of one dimer (bare Ge and bare Ge)", "r²SCAN+rVV10": -0.05, "HSE06-D3(BJ)": -0.1, "rev-vdW-DF2": 0.16, "RPBE": 0.61}], "agreement": {"margin": 0.03, "all methods but RPBE": {"on_each_member's_sign": {"agree": 1, "disagree": 3}, "on_each_pair's_order": {"agree": 5, "disagree": 0, "too_close_to_tell": 1}}, "all methods": {"on_each_member's_sign": {"agree": 0, "disagree": 4}, "on_each_pair's_order": {"agree": 5, "disagree": 0, "too_close_to_tell": 1}}, "HSE06-D3(BJ) against r²SCAN+rVV10": {"on_each_member's_sign": {"agree": 4, "disagree": 0}, "on_each_pair's_order": {"agree": 5, "disagree": 0, "too_close_to_tell": 1}, "mean_difference": -0.07, "mean_absolute_difference_as_percent_of_the_mean_size": 42.4, "mean_absolute_difference_in_changes_between_members_as_percent_of_their_mean_size": 18.3}, "rev-vdW-DF2 against r²SCAN+rVV10": {"on_each_member's_sign": {"agree": 1, "disagree": 3}, "on_each_pair's_order": {"agree": 5, "disagree": 0, "too_close_to_tell": 1}, "mean_difference": 0.188, "mean_absolute_difference_as_percent_of_the_mean_size": 113.6, "mean_absolute_difference_in_changes_between_members_as_percent_of_their_mean_size": 27.5}, "RPBE against r²SCAN+rVV10": {"on_each_member's_sign": {"agree": 0, "disagree": 4}, "on_each_pair's_order": {"agree": 5, "disagree": 0, "too_close_to_tell": 1}, "mean_difference": 0.62, "mean_absolute_difference_as_percent_of_the_mean_size": 375.8, "mean_absolute_difference_in_changes_between_members_as_percent_of_their_mean_size": 38.3}}}, {"quantity": "the adsorption energy, in eV", "methods_and_checks": ["Plane-wave PAW DFT on slabs in the DFT code, with no zero-point terms. A learned potential proposed the structures, r²SCAN+rVV10 converged them, and any other method is a single point on those. This sort of step missed our check against measurements. Against 3 measured activation energies of hydrides' and HCl's sticking on Si(001) and Ge(001), with zero-point terms added and the lowest of our mechanisms for each, r²SCAN+rVV10 was off by 0.33 eV on average (98% of their mean size), and too low in each. On the same structures the error was 0.26 eV (77%) in HSE06-D3(BJ), 0.21 eV (62%) in rev-vdW-DF2, 0.19 eV (57%) in RPBE. An apparent activation energy of sticking is only a rough measure of the saddle's energy from the gas. RPBE has no dispersion term, so can put a state that dispersion binds, as it does a large adsorbed molecule, far too high. The methods' agreement is therefore also counted without it."], "members": [{"member": "the crystal's own, at the two atoms of one dimer (bare Si and bare Si)", "r²SCAN+rVV10": -1.01, "HSE06-D3(BJ)": -1.2, "rev-vdW-DF2": -0.85, "RPBE": -0.43}, {"member": "with its top layer of Ge, at the two atoms of one dimer (bare Ge and bare Ge)", "r²SCAN+rVV10": -0.86, "HSE06-D3(BJ)": -1.03, "rev-vdW-DF2": -0.68, "RPBE": -0.23}, {"member": "with its top three layers of Ge, at the two atoms of one dimer (bare Ge and bare Ge)", "r²SCAN+rVV10": -0.84, "HSE06-D3(BJ)": -1.01, "rev-vdW-DF2": -0.62, "RPBE": -0.17}, {"member": "with its top two layers of Ge, at the two atoms of one dimer (bare Ge and bare Ge)", "r²SCAN+rVV10": -0.85, "HSE06-D3(BJ)": -1.01, "rev-vdW-DF2": -0.64, "RPBE": -0.18}], "agreement": {"margin": 0.03, "all methods but RPBE": {"on_each_member's_sign": {"agree": 4, "disagree": 0}, "on_each_pair's_order": {"agree": 3, "disagree": 0, "too_close_to_tell": 3}}, "all methods": {"on_each_member's_sign": {"agree": 4, "disagree": 0}, "on_each_pair's_order": {"agree": 3, "disagree": 0, "too_close_to_tell": 3}}, "HSE06-D3(BJ) against r²SCAN+rVV10": {"on_each_member's_sign": {"agree": 4, "disagree": 0}, "on_each_pair's_order": {"agree": 3, "disagree": 0, "too_close_to_tell": 3}, "mean_difference": -0.173, "mean_absolute_difference_as_percent_of_the_mean_size": 19.4, "mean_absolute_difference_in_changes_between_members_as_percent_of_their_mean_size": 17.3}, "rev-vdW-DF2 against r²SCAN+rVV10": {"on_each_member's_sign": {"agree": 4, "disagree": 0}, "on_each_pair's_order": {"agree": 3, "disagree": 0, "too_close_to_tell": 3}, "mean_difference": 0.192, "mean_absolute_difference_as_percent_of_the_mean_size": 21.6, "mean_absolute_difference_in_changes_between_members_as_percent_of_their_mean_size": 40.4}, "RPBE against r²SCAN+rVV10": {"on_each_member's_sign": {"agree": 4, "disagree": 0}, "on_each_pair's_order": {"agree": 3, "disagree": 0, "too_close_to_tell": 3}, "mean_difference": 0.637, "mean_absolute_difference_as_percent_of_the_mean_size": 71.6, "mean_absolute_difference_in_changes_between_members_as_percent_of_their_mean_size": 59.6}}}, {"quantity": "the reaction energy, in eV", "methods_and_checks": ["Plane-wave PAW DFT on slabs in the DFT code, with no zero-point terms. A learned potential proposed the structures, r²SCAN+rVV10 converged them, and any other method is a single point on those. This sort of step missed our check against measurements. Against 3 measured activation energies of hydrides' and HCl's sticking on Si(001) and Ge(001), with zero-point terms added and the lowest of our mechanisms for each, r²SCAN+rVV10 was off by 0.33 eV on average (98% of their mean size), and too low in each. On the same structures the error was 0.26 eV (77%) in HSE06-D3(BJ), 0.21 eV (62%) in rev-vdW-DF2, 0.19 eV (57%) in RPBE. An apparent activation energy of sticking is only a rough measure of the saddle's energy from the gas. RPBE has no dispersion term, so can put a state that dispersion binds, as it does a large adsorbed molecule, far too high. The methods' agreement is therefore also counted without it."], "members": [{"member": "the crystal's own, at the two atoms of one dimer (bare Si and bare Si)", "r²SCAN+rVV10": -2.53, "HSE06-D3(BJ)": -2.6, "rev-vdW-DF2": -2.29, "RPBE": -1.87}, {"member": "with its top layer of Ge, at the two atoms of one dimer (bare Ge and bare Ge)", "r²SCAN+rVV10": -1.79, "HSE06-D3(BJ)": -1.9, "rev-vdW-DF2": -1.49, "RPBE": -1.04}, {"member": "with its top three layers of Ge, at the two atoms of one dimer (bare Ge and bare Ge)", "r²SCAN+rVV10": -1.73, "HSE06-D3(BJ)": -1.83, "rev-vdW-DF2": -1.36, "RPBE": -0.93}, {"member": "with its top two layers of Ge, at the two atoms of one dimer (bare Ge and bare Ge)", "r²SCAN+rVV10": -1.74, "HSE06-D3(BJ)": -1.83, "rev-vdW-DF2": -1.38, "RPBE": -0.95}], "agreement": {"margin": 0.03, "all methods but RPBE": {"on_each_member's_sign": {"agree": 4, "disagree": 0}, "on_each_pair's_order": {"agree": 5, "disagree": 0, "too_close_to_tell": 1}}, "all methods": {"on_each_member's_sign": {"agree": 4, "disagree": 0}, "on_each_pair's_order": {"agree": 5, "disagree": 0, "too_close_to_tell": 1}}, "HSE06-D3(BJ) against r²SCAN+rVV10": {"on_each_member's_sign": {"agree": 4, "disagree": 0}, "on_each_pair's_order": {"agree": 5, "disagree": 0, "too_close_to_tell": 1}, "mean_difference": -0.0925, "mean_absolute_difference_as_percent_of_the_mean_size": 4.7, "mean_absolute_difference_in_changes_between_members_as_percent_of_their_mean_size": 5.3}, "rev-vdW-DF2 against r²SCAN+rVV10": {"on_each_member's_sign": {"agree": 4, "disagree": 0}, "on_each_pair's_order": {"agree": 5, "disagree": 0, "too_close_to_tell": 1}, "mean_difference": 0.317, "mean_absolute_difference_as_percent_of_the_mean_size": 16.3, "mean_absolute_difference_in_changes_between_members_as_percent_of_their_mean_size": 18.4}, "RPBE against r²SCAN+rVV10": {"on_each_member's_sign": {"agree": 4, "disagree": 0}, "on_each_pair's_order": {"agree": 5, "disagree": 0, "too_close_to_tell": 1}, "mean_difference": 0.75, "mean_absolute_difference_as_percent_of_the_mean_size": 38.5, "mean_absolute_difference_in_changes_between_members_as_percent_of_their_mean_size": 18.8}}}]}